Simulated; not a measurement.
{"formula": "CaCu4P2", "space_group": "P4_2/mnm", "property": "surface energy and work function", "of": {"face": "(1 1 0)", "terminations": ["2 Cu, with 2 Cu at 0.86 Å and P at 0.96 Å beneath it as cut", "Ca2P2, with 2 Cu at 1.30 Å beneath it as cut"]}, "method": {"name": "r²SCAN on a slab", "program": "dft", "known_error": "In our r²SCAN tests, work functions were 0.2 eV too low on average and up to 0.7 (37 faces of 16 crystals), and five elements' mean surface energies within 21% of measurement; compounds' are untested."}, "notes": ["The surface stress is rough: in our test on one face of a metal, it went from 0.8 to 1.9 N/m with the mesh and the thickness.", "The cut breaks 15.5 Cu–P (2.36 to 2.40 Å), 7.8 Ca–P (2.88 to 2.94 Å) and 5.2 Cu–Cu (2.59 Å) bonds per nm², for the two new faces together.", "The slab's two sides differ, so its energy and stress are their means, and any pair of numbers is in the order of the terminations.", "The slab is bare and stoichiometric. A learned potential (PET-OMat) chose its cut and starting positions, from which r²SCAN relaxed it, with its middle held. A reconstruction may have been missed, and no other thickness was tried."], "caution": "The crystal's structure or ground state is in some doubt; see the notes after the results.", "values": {"mean_surface_energy_J_per_m2": 1.15, "work_function_eV": [4.36, 3.05], "mean_tensile_surface_stress_averaged_over_directions_N_per_m": 1.3, "outer_atoms_move_out_from_slab_middle_A": [{"Cu": -0.29}, {"Ca": {"least": -0.1, "greatest": 0.04}, "P": -0.07}]}, "structure": {"cell": {"a": 7.256, "c": 3.769}, "sites": [["Ca", "2a", 0, 0, 0], ["Cu", "8i", 0.1639, 0.5834, 0], ["P", "4f", 0.2805, 0.2805, 0]], "relaxed_in": "r²SCAN", "starting_structure": "a calculated one from the Materials Project", "slab": {"atoms": 28, "thickness_A": 10.3, "surface_cell": {"a": 3.77, "b": 10.26, "gamma": 90.0}}}, "ground_state": {"method": "r²SCAN", "program": "dft", "energy_above_hull_meV_per_atom": 0, "magnetic_order": "none"}, "notes_on_the_results": {"notes": ["The remaining notes are on the crystal's structure and ground state.", "Learned potentials relaxed some other structures of this formula and put them higher, and DFT didn't calculate them, so one may still be lower."]}, "run_times": {"this_property": ["The learned potential PET-OMat, first guess at the structure, which DFT may not use (14 atoms): 13 s on 4 vCPUs (AMD EPYC).", "The learned potential PET-OMat, screening and relaxations of candidate slabs, 3 runs (at most 112 atoms): from 96 s (1 face) to 4.1 min (11 faces) on 16 vCPUs (AMD EPYC), summing to 8.0 min.", "r²SCAN relaxation in a fixed cell (70 atoms, 20 k-points, cell with vacuum, 5 steps): 7 s on one H100 GPU.", "r²SCAN relaxation in a fixed cell (28 atoms, 40 k-points, cell with vacuum, 4 steps): 78 s on 4 vCPUs (Intel Xeon 6975P-C).", "r²SCAN single point (70 atoms, 42 k-points, cell with vacuum): 3.0 min on 16 vCPUs (AMD EPYC).", "r²SCAN single point, 3 runs: from 2.4 min (14 atoms, 1,134 k-points) to 4.9 min (28 atoms, 90 k-points, cell with vacuum) on 4 vCPUs, summing to 9.9 min.", "r²SCAN relaxation in a fixed cell, 2 runs (cell with vacuum): 65 s (56 atoms, 25 k-points, 4 steps) and 68 s (28 atoms, 50 k-points, 5 steps) on 16 vCPUs.", "r²SCAN single point, 4 runs: from 25 s (14 atoms, 1,080 k-points) to 2.7 min (56 atoms, 64 k-points, cell with vacuum) on 16 vCPUs (Intel Xeon), summing to 5.2 min.", "Together these used 5.7 vCPU-hours and 7 s of an H100.", "These runs were for 4 cuts of its faces together."]}}